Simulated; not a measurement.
{"series": "Permittivity and gap: rock-salt CaO with 1 M for Ca in 16 formula units, stress-free", "what_changes": "M", "about": "These values are gathered from the members' own records, and the series may have further members that aren't given here. A pair of members is compared in the methods that have both. The methods disagree on it if two put it in opposite orders, each by more than any stated margin, and it's otherwise too close to tell if one is within that margin. Signs are counted likewise. A percentage is null where the mean size is within the margin. Agreement between methods doesn't show that they're right.", "quantities": [{"quantity": "1000 over the mean static permittivity", "methods_and_checks": ["DFT in VASP at 0 K, in small ordered cells, from structures that the learned potential PET-MAD proposed. Each functional has its own relaxations. Of the checks against measurements that bear on such cells, r²SCAN+rVV10 passed 2 and missed 1, as the members' records say. It missed the check of changes with doping and alloying. A doped cell is one arrangement in one shape of cell, either of which can decide the sign of a change."], "members": [{"member": "Ba", "r²SCAN+rVV10": 58.0, "PBEsol": 50.8, "LDA": 53.0}, {"member": "Be", "note": "By formal charges, its ions' shifts give a polarisation in µC/cm² of 13.8 in r²SCAN+rVV10, 13.8 in PBEsol and 14 in the LDA.", "r²SCAN+rVV10": 75.4, "PBEsol": 68.7, "LDA": 72.6}, {"member": "Mg", "r²SCAN+rVV10": 62.8, "PBEsol": 57.4, "LDA": 61.6}, {"member": "Sr", "r²SCAN+rVV10": 67.8, "PBEsol": 60.8, "LDA": 64.2}, {"member": "Zn", "note": "Its own record lists a doubt.", "r²SCAN+rVV10": 33.4, "PBEsol": 11.9, "LDA": 26.6}], "agreement": {"margin": 0.6, "all methods": {"on_each_member's_sign": {"agree": 5, "disagree": 0}, "on_each_pair's_order": {"agree": 10, "disagree": 0}}, "PBEsol against r²SCAN+rVV10": {"on_each_member's_sign": {"agree": 5, "disagree": 0}, "on_each_pair's_order": {"agree": 10, "disagree": 0}, "mean_difference": -9.56, "mean_absolute_difference_as_percent_of_the_mean_size": 16.1, "mean_absolute_difference_in_changes_between_members_as_percent_of_their_mean_size": 34.9}, "LDA against r²SCAN+rVV10": {"on_each_member's_sign": {"agree": 5, "disagree": 0}, "on_each_pair's_order": {"agree": 10, "disagree": 0}, "mean_difference": -3.88, "mean_absolute_difference_as_percent_of_the_mean_size": 6.5, "mean_absolute_difference_in_changes_between_members_as_percent_of_their_mean_size": 14.3}}}, {"quantity": "the permittivity between fields of ±1 MV/cm along the most polarisable axis", "methods_and_checks": ["DFT in VASP at 0 K, in small ordered cells, from structures that the learned potential PET-MAD proposed. Each functional has its own relaxations. For such cells it has no check against measurements. A doped cell is one arrangement in one shape of cell, either of which can decide the sign of a change."], "members": [{"member": "Ba", "r²SCAN+rVV10": 17.2, "PBEsol": 19.7, "LDA": 18.8}, {"member": "Be", "r²SCAN+rVV10": 13.3, "PBEsol": 14.6, "LDA": 13.8}, {"member": "Mg", "r²SCAN+rVV10": 15.9, "PBEsol": 17.4, "LDA": 16.2}, {"member": "Sr", "r²SCAN+rVV10": 14.7, "PBEsol": 16.5, "LDA": 15.6}, {"member": "Zn", "note": "Its own record lists a doubt.", "PBEsol": 36.6, "LDA": 30.3}]}, {"quantity": "the gap, in eV", "methods_and_checks": ["DFT in VASP at 0 K, in small ordered cells, from structures that the learned potential PET-MAD proposed. Each functional has its own relaxations, but for the hybrids and any G₀W₀, which are on the r²SCAN+rVV10 structures. Of the checks against measurements that bear on such cells, HSE06 passed 1 and missed none, as the members' records say. A doped cell is one arrangement in one shape of cell, either of which can decide the sign of a change."], "members": [{"member": "Ba", "r²SCAN+rVV10": 3.77, "PBEsol": 3.17, "LDA": 3.0, "HSE06": 4.97, "dielectric-dependent hybrid": 5.77}, {"member": "Be", "r²SCAN+rVV10": 4.29, "PBEsol": 3.69, "LDA": 3.59, "HSE06": 5.46, "dielectric-dependent hybrid": 6.34}, {"member": "Mg", "r²SCAN+rVV10": 4.25, "PBEsol": 3.63, "LDA": 3.52, "HSE06": 5.43, "dielectric-dependent hybrid": 6.27}, {"member": "Sr", "r²SCAN+rVV10": 4.12, "PBEsol": 3.5, "LDA": 3.4, "HSE06": 5.29, "dielectric-dependent hybrid": 6.11}, {"member": "Zn", "note": "Its own record lists a doubt.", "r²SCAN+rVV10": 4.32, "PBEsol": 3.7, "LDA": 3.6, "HSE06": 5.5, "dielectric-dependent hybrid": 6.27}], "agreement": {"margin": 0.02, "all methods": {"on_each_member's_sign": {"agree": 5, "disagree": 0}, "on_each_pair's_order": {"agree": 8, "disagree": 1, "too_close_to_tell": 1}}, "PBEsol against r²SCAN+rVV10": {"on_each_member's_sign": {"agree": 5, "disagree": 0}, "on_each_pair's_order": {"agree": 9, "disagree": 0, "too_close_to_tell": 1}, "mean_difference": -0.612, "mean_absolute_difference_as_percent_of_the_mean_size": 14.7, "mean_absolute_difference_in_changes_between_members_as_percent_of_their_mean_size": 4.7}, "LDA against r²SCAN+rVV10": {"on_each_member's_sign": {"agree": 5, "disagree": 0}, "on_each_pair's_order": {"agree": 9, "disagree": 0, "too_close_to_tell": 1}, "mean_difference": -0.728, "mean_absolute_difference_as_percent_of_the_mean_size": 17.5, "mean_absolute_difference_in_changes_between_members_as_percent_of_their_mean_size": 11.8}, "HSE06 against r²SCAN+rVV10": {"on_each_member's_sign": {"agree": 5, "disagree": 0}, "on_each_pair's_order": {"agree": 10, "disagree": 0}, "mean_difference": 1.18, "mean_absolute_difference_as_percent_of_the_mean_size": 28.4, "mean_absolute_difference_in_changes_between_members_as_percent_of_their_mean_size": 5.5}, "dielectric-dependent hybrid against r²SCAN+rVV10": {"on_each_member's_sign": {"agree": 5, "disagree": 0}, "on_each_pair's_order": {"agree": 8, "disagree": 1, "too_close_to_tell": 1}, "mean_difference": 2.0, "mean_absolute_difference_as_percent_of_the_mean_size": 48.2, "mean_absolute_difference_in_changes_between_members_as_percent_of_their_mean_size": 18.1}}}]}